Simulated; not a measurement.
{"formula": "LiNb2O5", "space_group": "Cmcm", "property": "relaxed structure and formation energy", "method": {"name": "r²SCAN", "program": "dft", "known_error": "On oxides and halides in our tests, it missed measured formation enthalpies by 0.07 eV per atom and volumes by 1% on average. Its competing phases and elements may have used any of our builds. Put on one zero, their energies agreed within 0.13 meV per atom in nine of ten, but about one magnetic run in fifty ended in another state."}, "notes": ["A learned potential took the relaxation's first steps, and DFT finished it. No distortion of lower symmetry was looked for, except any that an order of spins or orbitals brings, so the crystal may be unstable against one.", "The hull is built from a list of measured and predicted phases of these elements, in the same method. Most of those were relaxed by a learned potential and then loosely by DFT, which in a few left the potential's cell as it was.", "In our tests the cohesive energies of 22 transition metals missed by 0.4 eV per atom on average, and a compound carries its elements' errors in proportion.", "The states at the Fermi level are averaged over about 0.1 eV.", "A label such as O1 counts that element's sites, in the structure's order.", "The formation energy is relative to bcc Li, bcc Nb and O₂ molecules."], "values": {"formation_energy_eV_per_atom": -2.751, "energy_above_hull_meV_per_atom": 50, "cohesive_energy_eV_per_atom": 6.33, "band_gap_eV": 0.0, "states_at_fermi_level_per_eV_per_atom": 0.14, "unenhanced_sommerfeld_coefficient_mJ_per_K2_per_mol_of_atoms": 0.33, "density_g_per_cm3": 4.52, "volume_Å3_per_atom": 12.52, "magnetic_order": "none", "dimensions_of_bonding": 3, "is_polar": false, "nearest_neighbours_Å": {"Nb–O": 1.84, "Li–O": 1.94}, "neighbours": {"Li": "6 O (2 at 1.94, 2 at 2.24 and 2 at 2.46 Å, the nearest two 94° apart)", "Nb": "6 O at 1.84 to 2.20 Å [NbO₆ octahedron, uneven bonds, angles 75 to 106°]", "O1": "2 Nb at 1.97 Å (138° apart) and 2 Li at 2.24 Å", "O2": "2 Nb at 1.84 and 2.17 Å and 1 Li at 1.94 Å", "O3": "3 Nb (2 at 2.01 and 1 at 2.20 Å) and 1 Li at 2.46 Å"}, "shortest_distances_of_other_pairs_Å": {"Nb–Nb": 3.13, "Li–Nb": 3.24, "Li–Li": 3.88}, "lowest_mixture_of_other_formulas": [{"formula": "LiNb3O8", "space_group": "P2_1/c", "share_of_atoms": 0.75, "formation_energy_eV_per_atom": -2.864, "structure_is_from": "the Materials Project"}, {"formula": "LiNbO2", "space_group": "P6_3/mmc", "share_of_atoms": 0.25, "formation_energy_eV_per_atom": -2.607, "structure_is_from": "the Materials Project"}], "energy_above_that_mixture_meV_per_atom": 50}, "structure": {"cell": {"a": 3.88, "b": 9.902, "c": 10.427}, "sites": [["Li", "4c", 0, 0.1774, 0.25], ["Nb", "8f", 0, 0.1374, 0.5741], ["O", "4c", 0, 0.7908, 0.25], ["O", "8f", 0, 0.0435, 0.1136], ["O", "8f", 0, 0.3149, 0.0533]], "relaxed_in": "r²SCAN", "before_relaxation": {"source": "a calculated one from the Alexandria database", "space_group": "Cmcm", "cell": {"a": 3.934, "b": 10.041, "c": 10.597}, "sites": [["Li", "4c", 0, 0.1796, 0.25], ["Nb", "8f", 0, 0.1377, 0.5745], ["O", "4c", 0, 0.7913, 0.25], ["O", "8f", 0, 0.0431, 0.1137], ["O", "8f", 0, 0.314, 0.0545]]}}, "notes_on_the_results": {"notes": ["Through its 6 O, Li shares edges with 6 Nb, and corners with 2 Li (Li–O–Li 120°) and 2 Nb. Through its 6 O, Nb shares edges with 3 Li and 3 Nb, and corners with 1 Li and 3 Nb (Nb–O–Nb 138 to 150°).", "Another structure of this formula, one built by analogy in space group Pmmn, lies 65 meV per atom above the crystal.", "The relaxed crystal is itself among the listed phases, one from Alexandria.", "No lower state came from starting with parallel or opposed spins.", "Its electrons could fill whole bands, but these overlap the next by at least 1.18 eV."]}, "run_times": {"relaxation_and_ground_state": ["The learned potential PET-MAD, first guess at the structure, which DFT may not use (16 atoms): 11 s on 4 vCPUs (Intel Xeon).", "r²SCAN single point, 11 runs: from 5 s (16 atoms, 96 k-points, light settings) to 35 s (32 atoms, 48 k-points, spin-polarised, light settings) on 4 vCPUs, summing to 3.7 min.", "r²SCAN relaxation (16 atoms, 192 k-points, 6 steps): 25 s on 4 vCPUs (Intel Xeon Platinum 8488C).", "r²SCAN single point with band energies (16 atoms, 240 k-points, bands at 223 k-points): 9 s on 16 vCPUs (AMD EPYC).", "Together these used 20 vCPU-minutes."]}}